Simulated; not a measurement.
{"formula": "GaAlN2", "space_group": "P3m1", "property": "relaxed structure and formation energy", "method": {"name": "r²SCAN", "program": "dft", "known_error": "On compounds other than oxides and halides in our tests, it missed measured formation enthalpies by 0.06 eV per atom and volumes by 1.6% on average. Its competing phases and elements may have used one too. Put on one zero, their energies agreed within 0.13 meV per atom in nine of ten, but about one magnetic run in fifty ended in another state."}, "notes": ["A learned potential took the relaxation's first steps, and DFT finished it. No distortion of lower symmetry was looked for, except any that an order of spins or orbitals brings, so the crystal may be unstable against one.", "The hull is built from a list of measured and predicted phases of these elements, in the same method. Most of those were relaxed by a learned potential and then loosely by DFT, which in a few left the potential's cell as it was.", "A label such as N1 counts that element's sites, in the structure's order.", "The formation energy is relative to α-Ga, fcc Al and N₂ molecules.", "The relaxed crystal is itself among the listed phases, one from the Materials Project.", "The gap in r²SCAN is typically 20 to 30% too narrow, by our tests."], "structure": {"cell": {"a": 3.143, "c": 5.093}, "sites": [["Ga", "1a", 0, 0, 0], ["Al", "1b", "1/3", "2/3", 0.498], ["N", "1a", 0, 0, 0.3851], ["N", "1b", "1/3", "2/3", 0.8698]], "relaxed_in": "r²SCAN", "before_relaxation": {"source": "a calculated one from the Materials Project", "space_group": "P3m1", "cell": {"a": 3.145, "c": 5.097}, "sites": [["Ga", "1a", 0, 0, 0], ["Al", "1b", "1/3", "2/3", 0.4979], ["N", "1a", 0, 0, 0.3854], ["N", "1b", "1/3", "2/3", 0.869]]}}, "values": {"formation_energy_eV_per_atom": -1.134, "energy_above_hull_meV_per_atom": 8, "cohesive_energy_eV_per_atom": 5.14, "band_gap_eV": 3.39, "gap_is_direct": true, "least_direct_gap_eV": 3.39, "density_g_per_cm3": 4.75, "volume_Å3_per_atom": 10.9, "magnetic_order": "none", "dimensions_of_bonding": 3, "is_polar": true, "nearest_neighbours_Å": {"Al–N": 1.89, "Ga–N": 1.93}, "neighbours": {"Ga": "4 N (3 at 1.93 and 1 at 1.96 Å) [GaN₄ tetrahedron]", "Al": "4 N (1 at 1.89 and 3 at 1.90 Å) [AlN₄ tetrahedron]", "N1": "3 Al at 1.90 Å and 1 Ga at 1.96 Å", "N2": "1 Al at 1.89 Å and 3 Ga at 1.93 Å"}, "shortest_distances_of_other_pairs_Å": {"Ga–Al": 3.12, "Ga–Ga": 3.14, "Al–Al": 3.14}, "lowest_mixture_of_other_formulas": [{"formula": "AlN", "space_group": "P6_3mc", "share_of_atoms": 0.5, "formation_energy_eV_per_atom": -1.631, "structure_is_from": "the Materials Project"}, {"formula": "GaN", "space_group": "P6_3mc", "share_of_atoms": 0.5, "formation_energy_eV_per_atom": -0.653, "structure_is_from": "the Materials Project"}], "energy_above_that_mixture_meV_per_atom": 8}, "notes_on_the_results": {"notes": ["Through its 4 N, Ga shares corners with 6 Ga (Ga–N–Ga 109°) and 6 Al. Through its 4 N, Al shares corners with 6 Ga and 6 Al (Al–N–Al 111°).", "Another structure of this formula, one from the Materials Project in space group P-4m2, lies 8 meV per atom above the crystal.", "No moments survive from a start with parallel spins.", "The band gap is direct, at Γ."]}, "run_times": {"relaxation_and_ground_state": ["r²SCAN single point, 2 runs (4 atoms): 3 s (243 k-points, spin-polarised) and 4 s (972 k-points) on 4 vCPUs.", "r²SCAN relaxation (4 atoms, 243 k-points, 5 steps): 4 s on 4 vCPUs (Intel Xeon 6975P-C).", "r²SCAN single point with band energies, 2 runs (4 atoms, 243 k-points): 5 s (bands at 173 k-points) and 9 s (bands at 4 k-points) on 4 vCPUs.", "Together these used 1.7 vCPU-minutes."]}}